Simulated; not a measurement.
{"formula": "CaB2C2", "space_group": "I4/mcm", "property": "point defect", "of": {"defect": "V on Ca's site"}, "method": {"name": "HSE06 supercell at one k-point, with the atoms held where r²SCAN left them after a search in PBEsol, and corrected for its size", "program": "VASP 6.6.1, with our DFT code for the band gap and the permittivities, our DFT code for the step to the valence-band top, and pydefect 0.10.1 for the correction", "known_error": "Twelve levels of V to Ni in five semiconductors, none an oxide or halide, lay 0.2 eV too near the valence band on average and up to 0.75. Any check of this hybrid's levels against measurement, here or in the notes, used r²SCAN's step from the supercell's highest filled level to the valence-band top. None was repeated with the hybrid's own step, which is used here. That step is calculated in our DFT code, and is taken to be the same in VASP."}, "notes": ["Charges from +3 to −3 were calculated, in a supercell of 80 atoms whose images lie 10.6 Å apart. There, at one mean-value k-point, away from Γ, VASP relaxed 38 defect structures with PBEsol, and then, with r²SCAN, the best at each charge that the defect held. A relaxation stops, often at its first step in the second functional, once it is predicted to gain under 4 meV more in the first or 8 meV in the second, and that gain is counted. One that runs out of steps may have up to 50 meV left. The size correction (after Kumagai and Oba) uses a static permittivity of 16 to 20 by axis.", "Where V has a partly filled d or f shell, its levels are less sure, since its structures and spins are r²SCAN's, and a hybrid too can misplace such a shell."], "caution": "Some of these results are doubtful; see the notes after them.", "structure": {"cell": {"a": 5.346, "c": 7.391}, "sites": [["Ca", "4a", 0, 0, 0.25], ["B", "8h", 0.1385, 0.6385, 0], ["C", "8h", 0.3404, 0.8404, 0]], "relaxed_in": "r²SCAN", "starting_structure": "a calculated one from the Materials Project"}, "values": {"host_band_gap_eV": 1.0, "stable_charges": [1, 0], "transition_levels": [{"charges": "+1/0", "above_valence_band_eV": 0.29, "below_conduction_band_eV": 0.71}]}, "ground_state": {"method": "r²SCAN", "program": "our DFT code", "energy_above_hull_meV_per_atom": 0, "magnetic_order": "none"}, "notes_on_the_results": {"notes": ["VASP then ran HSE06 on three of the defect's structures and on the perfect cell, with the atoms held. Those are the states that were stable in r²SCAN or might become so, and the hybrid hasn't tested any other charge. The valence-band top is the perfect cell's highest level, moved by HSE06's own step from its k-point to the true top, and the gap of 1.0 eV is HSE06's by our DFT code. The step from the perfect cell's highest filled level to the valence-band top is 0.30 eV, by two HSE06 runs in our DFT code on r²SCAN's structures: the perfect supercell at its one k-point, and the crystal's own cell on a k-mesh. Having only one k-point shifts that level, usually downwards through the exact exchange, and counting the step from it cancels that error.", "As the Fermi level rises through the gap, the defect's charge goes from +1 to 0. (+1/0) lies 0.29 eV above the valence-band top and 0.71 eV below the conduction-band bottom. No negative state was found to be stable in the gap.", "Counting from the valence-band top, the study from r²SCAN's energies, in the same gap, has (+1/0) at 0.45 eV.", "At a charge of +1, with two unpaired electrons and 91% of the atoms' spin on one V, it has 8 C at 2.42 to 2.93 Å and 8 B at 2.53 to 2.95 Å, where Ca had 8 C at 2.73 Å and 8 B at 2.77 Å, and lies 0.3 Å off the site. At a charge of 0, with three unpaired electrons and 93% of the atoms' spin on one V, it has 6 C at 2.36 to 2.92 Å and 6 B at 2.43 to 2.92 Å, where Ca had 8 C at 2.73 Å and 8 B at 2.77 Å (of which 2 B are now 3.01 to 3.07 Å away and 2 C are now 3.04 to 3.10 Å away), and lies 0.4 Å off the site.", "Places off the site weren't searched at a charge of +3, and so small an ion may lie lower at one. Only the nearest neighbours are listed, so longer bonds may be left out.", "The remaining notes are on the crystal's structure and ground state.", "At its size, the gap in r²SCAN is typically 20 to 40% too narrow, by our tests, and can be under half the real one."]}, "run_times": {"this_property": ["Our DFT code, r²SCAN single point (10 atoms, 5×5×5 k-mesh): 6 s on 4 vCPUs (AMD EPYC).", "Our DFT code, HSE06 single point with band energies (10 atoms, 5×5×5 k-mesh, bands at 6 k-points): 40 s on 16 vCPUs (AMD EPYC).", "Our DFT code, r²SCAN single point with band energies (10 atoms, 6×6×6 k-mesh, bands at 4 k-points): 8 s on 4 vCPUs (AMD EPYC).", "Our DFT code, r²SCAN DFPT Γ-point phonons, permittivity and Born charges with their ground state (10 atoms, 192 k-points, 9×9×9 k-mesh for the density and further k-points of its own for the field's response): 22 s on 16 vCPUs (AMD EPYC).", "pydefect, finite-size charge corrections, 41 runs: 2 to 3 s each on 4 vCPUs, summing to 99 s.", "Our DFT code, HSE06 single point of the perfect supercell for the step to the valence-band top (80 atoms, 1 k-point): 7 s on 16 vCPUs (Intel Xeon).", "Our DFT code, HSE06 single point with band edges for the step to the valence-band top (10 atoms, 252 k-points): 11 s on 16 vCPUs (Intel Xeon).", "Its runs, timed or not, include those on the perfect crystal, and the semilocal search for the defect's structures."]}}